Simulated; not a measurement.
{"formula": "Ba2Ir3PdSb4", "space_group": "P-4m2", "property": "optical response and colour of a metal", "method": {"name": "r²SCAN", "program": "dft", "known_error": "In our tests on 21 metals, its reflectance near 633 nm missed the measured one by 4 percentage points in the median, but by 19 to 28 in copper, TiN and AuAl₂, and in an earlier test by 38 in VN."}, "notes": ["The spectrum is that of independent particles, without local fields or spin–orbit coupling. The free electrons' damping isn't calculated, but taken as 0.1 eV. The transitions between bands are smeared by 0.1 eV, and their lifetimes, which would smooth peaks and dips, are left out.", "A reflectance is a flat surface's at normal incidence, and the colour is that of its mirror reflection in daylight. They and ε are means over polarisations. The film is free-standing and has that mean ε, and the sunlight is AM1.5G. The sphere is far smaller than the wavelength, and a value for a range is a mean over photon energy.", "The lowest plasmon is taken as the first energy at which ε₁ rises through zero with an ε₂ under 2, or under 5 if that zero is sharp. The strongest peak of energy loss can lie far higher. Over 8 eV ε₁ often grazes zero, so the plasmon can be many eV wide, and another zero could have counted. Its energy hasn't been tested against measurement."], "values": {"unscreened_plasma_energy_of_free_electrons_eV": 3.67, "least_unscreened_plasma_energy_over_polarisations_eV": 2.36, "polarisation_of_plasmon_and_onset": "across c", "lowest_plasmon_eV": 12.86, "interband_onset_eV": null, "reflectance_percent": {"450 nm": 36, "550 nm": 40, "633 nm": 45, "650 nm": 48}, "permittivity_at_633_nm": {"ε1": -2.4, "ε2": 8.5}, "interband_ε2": {"0.5 eV": 52, "0.75 eV": 50, "1 eV": 32, "1.25 eV": 24, "1.5 eV": 16, "2 eV": 8.2, "3 eV": 7.2, "5 eV": 8.1}, "plasmonic_quality_−ε1/ε2_at_633_nm": 0.29, "colour_CIELAB": {"L*": 70, "a*": 1, "b*": 6, "C*": 6}, "sunlight_absorbed_by_an_opaque_piece_percent": 45, "daylight_through_a_10_nm_film_percent": 46, "width_of_hyperbolic_range_eV": 0.0, "absorption_of_a_small_sphere_in_water_um2_per_um3": {"400 to 700 nm": 26, "700 to 1350 nm": 7.4}, "mean_interband_ε2_from_800_to_2500_nm": 34}, "structure": {"cell": {"a": 4.738, "c": 10.439}, "sites": [["Ba", "2g", 0, 0.5, 0.2494], ["Ir", "1a", 0, 0, 0], ["Ir", "2g", 0, 0.5, 0.6174], ["Pd", "1b", 0.5, 0.5, 0], ["Sb", "1c", 0.5, 0.5, 0.5], ["Sb", "1d", 0, 0, 0.5], ["Sb", "2g", 0, 0.5, 0.8734]], "relaxed_in": "r²SCAN", "starting_structure": "a calculated one from the Alexandria database"}, "ground_state": {"method": "r²SCAN", "program": "dft", "energy_above_hull_meV_per_atom": 27, "magnetic_order": "none"}, "notes_on_the_results": {"notes": ["The free electrons' plasma energy is 3.67 eV (4.2 across c and 2.4 along c). The plasmon is given for light polarised across c, where the crystal conducts best. That polarisation's ε₁ first rises through zero at 2.01 eV, but with an ε₂ of 7.4 that is too damped to count as a plasmon. The lowest zero that is sharp, or has little loss, is the plasmon at 12.86 eV.", "Up to 8 eV, the mean ε₂ of the transitions between bands has a local peak of 10 at 5.8 eV. For light polarised across c, the ε₂ of the transitions between bands is already over 1 at 0.3 eV, the lowest energy that is looked at, so no onset is given. A clear window, in which it stays under 1 just above the plasmon, is looked for only where the plasmon lies under 5 eV.", "At 633 nm, by axis, ε is −0.74 + 7.4i across c and −5.8 + 11i along c. Depending on the polarisation, it reflects 40% across c and 57% along c, a contrast of 18 points by the unrounded values.", "The absorption of a small sphere of it in water has no strong, clear peak between 0.5 and 5 eV. The sphere's plasmon needs ε₁ near −3.5 and a small ε₂.", "From 5.94 eV to 7.42 eV, ε₁ is negative for one polarisation and positive for another, and that is the widest of several such stretches. But to count as hyperbolic it has to be larger in size than ε₂ in both, and no such range is 0.05 eV wide. Within that stretch it comes nearest at 6.68 eV, where ε is −1.4 + 6.6i across c and 1.4 + 6.4i along c."]}, "run_times": {"this_property": ["r²SCAN single point with independent-particle optics (10 atoms, 294 k-points, 147-point k-mesh for the optics, 174 bands, k·p interpolation between the k-points): 2.0 min on 4 vCPUs (AMD EPYC)."]}}